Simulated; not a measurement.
{"formula": "Pd2In2Sn", "space_group": "Pmmn", "property": "electric field gradients and quadrupole couplings", "method": {"name": "r²SCAN", "program": "our DFT code", "known_error": "In our tests on 74 crystals, 83 quadrupole couplings of various elements lay typically 10% from the measured ones, and within 25% four times in five, though small ones can be far off."}, "notes": ["The gradients are for atoms at rest. Vzz is the tensor's principal value of largest size. A coupling is the size of eQVzz/h, for the isotope's tabulated quadrupole moment Q (Stone, IAEA, INDC(NDS)-0833, 2021). A site's number counts its element's sites in the structure's order.", "Spin–orbit coupling is left out, which can move the gradients at and beside In and Sn. In our tests it moved some heavy elements' by next to nothing, and Bi's in Bi₂Se₃ by over half."], "caution": "Some of these results are doubtful; see the notes after them.", "structure": {"origin_choice": 2, "cell": {"a": 4.568, "b": 4.59, "c": 9.704}, "sites": [["Pd", "2a", 0.25, 0.25, 0.0018], ["Pd", "2a", 0.25, 0.25, 0.6664], ["In", "2b", 0.25, 0.75, 0.502], ["In", "2b", 0.25, 0.75, 0.8243], ["Sn", "2b", 0.25, 0.75, 0.1729]], "relaxed_in": "r²SCAN", "starting_structure": "a calculated one from the Alexandria database"}, "values": {"sites": {"Pd1": {"Vzz_1e21_V_per_m2": -0.43, "asymmetry": 0.57, "isotope": "105Pd", "quadrupole_coupling_size_MHz": 6.87, "highest_NQR_line_MHz": 1.95}, "Pd2": {"Vzz_1e21_V_per_m2": null}, "In1": {"Vzz_1e21_V_per_m2": -0.53, "asymmetry": 0.18, "Vzz_axis": "along c (towards a neighbouring In)", "isotope": "115In", "quadrupole_coupling_size_MHz": 9.91, "highest_NQR_line_MHz": 1.65}, "In2": {"Vzz_1e21_V_per_m2": 7.27, "asymmetry": 0.33, "Vzz_axis": "along a", "isotope": "115In", "quadrupole_coupling_size_MHz": 136, "highest_NQR_line_MHz": 22.4}, "Sn": {"Vzz_1e21_V_per_m2": 7.23, "asymmetry": 0.73}}}, "ground_state": {"method": "r²SCAN", "program": "our DFT code", "energy_above_hull_meV_per_atom": 50, "magnetic_order": "none"}, "notes_on_the_results": {"notes": ["In 10²¹ V/m², Vzz comes out as +0.25 (asymmetry 0.82) at Pd2. That isn't given as a value, since it changes much with the k-points.", "At In1, a coarser mesh of k-points changes the gradient by 14%.", "By Löwdin's projections, In1's p orbital along the axis of Vzz holds 0.67 electrons, and the two across it 0.66 each on average; In2's p orbital along the axis of Vzz holds 0.62 electrons, and the two across it 0.72 each on average. These counts move charge from anions to cations, so they compare only between sites with like neighbours, and to about 0.03 electron. In our tests an imbalance of under 0.2 electron followed the gradient poorly.", "The gradient at Pd1 is what is left of large parts that cancel. In our repeats of gradients over 0.3 × 10²¹ V/m² that passed our other checks, our DFT code's and VASP's sizes differed by over a quarter at 3 of 36 sites of Pd and 12 of 55 of Pt.", "At Pd1 and Sn, a coarser mesh of k-points may change the gradient by up to a quarter, or by 0.04 × 10²¹ V/m² where it is small.", "Where the asymmetry is near 1, Vzz's sign and axis say little."]}, "run_times": {"this_property": ["Our DFT code, r²SCAN single point with electric field gradients, 2 runs (10 atoms): 18 s (896 k-points) and 23 s (1,872 k-points) on 16 vCPUs (AMD EPYC).", "Our DFT code, r²SCAN single point (10 atoms, 448 k-points): 38 s on 4 vCPUs (AMD EPYC).", "Together these used 13 vCPU-minutes."]}}